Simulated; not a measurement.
{"formula": "Li2Cu2NpSe4", "space_group": "C2/m", "property": "Mössbauer parameters", "of": {"nucleus": "237Np"}, "method": {"name": "r²SCAN", "program": "dft", "known_error": "In our tests its isomer shifts missed 6 measured ones by 6 mm/s on average, of a range of 92."}, "notes": ["The parameters are for atoms at rest. They are calculated with harder PAW data than usual. Velocities are for the γ ray of 59.54 keV. The coupling is eQVzz, for the ground level's tabulated quadrupole moment Q of +3886 mb (Stone, IAEA, INDC(NDS)-0833, 2021).", "The isomer shift is against NpAl₂, from the density at the nucleus by a straight line that is fitted to the measured shifts of 6 sites. So few sites, of which only one is in a metal, make the known error itself unsure. The one of Np(VI) was missed by 16 mm/s when it was left out of the fit. We haven't compared this nucleus's calculated couplings with measured ones.", "Spin–orbit coupling is left out, which can move the gradients at and beside Np. In our tests it moved some heavy elements' by next to nothing, and Bi's in Bi₂Se₃ by over half.", "The gradients are those of the magnetic state, whose order, uneven filling of the orbitals or slight distortion can give a site a gradient or an asymmetry that the structure's symmetry forbids.", "The remaining notes are on the crystal's structure and ground state.", "A partly filled 5f shell has several states in r²SCAN, and a calculation can end in one that is up to 0.1 eV per atom above the lowest, with another gap and another ranking of the magnetic orders.", "The ground state's moments on neptunium are the spins alone, without the orbital moments that spin–orbit coupling brings. The real moments on neptunium, and their order, may be quite different, or they may vanish.", "r²SCAN puts the filled 5f levels of neptunium too high and the empty ones too low, so the real gap may be much wider than r²SCAN's.", "The ground state's two gaps alone don't show whether spin–orbit coupling has inverted the bands.", "With spin–orbit coupling a gap in r²SCAN is usually too narrow, unless the bands are inverted, so it needn't be nearer the real one than the gap without.", "r²SCAN can choose the wrong magnetic order, or give one to a crystal that really has none."], "caution": "The crystal's structure or ground state is in some doubt; see the notes after the results.", "values": {"sites": {"Np": {"isomer_shift_mm_per_s": 3, "quadrupole_coupling_mm_per_s": null}}}, "structure": {"cell": {"a": 14.657, "b": 3.935, "c": 7.702, "beta": 121.86}, "sites": [["Li", "4i", 0.1388, 0, 0.561], ["Cu", "4i", 0.318, 0, 0.0187], ["Np", "2a", 0, 0, 0], ["Se", "4i", 0.2267, 0, 0.2135], ["Se", "4i", 0.491, 0, 0.7257]], "relaxed_in": "r²SCAN", "starting_structure": "a calculated one from the Alexandria database"}, "ground_state": {"method": "r²SCAN", "program": "dft", "energy_above_hull_meV_per_atom": 13, "magnetic_order": "antiferromagnetic", "kind_of_order_is_decided_in_this_method": false}, "notes_on_the_results": {"notes": ["At Np the calculation gives a quadrupole coupling eQVzz of −1.92 mm/s, from Vzz = −0.98 along b and η = 0.39, with Vzz in 10²¹ V/m².", "No quadrupole coupling is given as a value, since the f shell may be partly filled, and this calculation can't be relied on for which of its orbitals are filled.", "No hyperfine field is given, since at Np it usually comes mostly from the 5f electrons' orbital moment, which needs spin–orbit coupling.", "The remaining notes are on the crystal's structure and ground state.", "The magnetic order is undecided, since the states that were compared may fill their orbitals differently."]}, "run_times": {"this_property": ["r²SCAN single point with electric field gradients (18 atoms, 135 k-points, spin-polarised, 800 eV cutoff): 14 min on 32 vCPUs (Intel Xeon)."]}}